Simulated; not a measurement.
{"step": "N2* → 2 N*", "covered_by": "NH*, 10 in the cell, or 9.4 a nm²", "face": "Rh(211)", "about": "Part of a network of reactions for the thermal atomic layer deposition of Rh on itself. The slab was cut from the crystal at rev-vdW-DF2's lattice (a = 3.811 Å), and is 8.4 Å thick, with its lowest 50% of atoms held. It has (111) terraces three atoms wide, between (100) steps. In rev-vdW-DF2's tests of this slab with Cl, CO and an adatom, a finer k-mesh than the energies' moved an energy of adsorption by up to 0.02 eV (1.3%), a wider cell (where the site was the same) by 0.006 eV (0.4%), and more held layers by 0.03 eV (1.7%), where the percentages are of those energies' mean size. The clean slab has no moment in rev-vdW-DF2, but r²SCAN+rVV10 has a magnetic state that is 2 meV an atom lower, which isn't used.", "method": "Plane-wave PAW DFT in our DFT code. rev-vdW-DF2 made the structures and vibrations, from starts that learned potentials proposed, and r²SCAN+rVV10, optB88-vdW and RPBE are single points on those structures. optB88-vdW is close kin to rev-vdW-DF2, so their agreement shows little. RPBE has no dispersion, so it binds large fragments too weakly, to the slab and to each other. A star marks what is adsorbed. Energies are electronic, with no zero-point energy unless they say so. PET-MAD ran with D3 dispersion. The slab is Rh72, with its lowest 36 atoms held, in a cell of 1.07 nm² by 25 Å, with a dipole correction. Its k-mesh is 2×2 shifted for structures and 3×3 for energies, which are extrapolated from a Gaussian smearing of 0.2 eV. Each energy had a search for lower electronic states. rev-vdW-DF2's also tested for a magnet, and the other methods have spin only where it found one. In a bond or a structure the slab's atoms are marked (s) and the layer's (l), and z is from the slab's highest atom under the layer alone. Atoms count as bonded within 1.22 times the sum of their covalent radii plus 0.1 Å, and hollows of different stacking aren't told apart. Wavenumbers are with the slab held still, so by the reduced mass the stretch of a bond to one of its atoms is too low, by up to about half where that atom is much the lighter. The layer is held still too, so the stretch of a heavy atom's bond to one of its light atoms can be several times too low. The layer's copies are spectators, and whatever the equation names is added to them. Every structure has that same count, which stay whole on the slab but are arranged anew, and its energy is taken against the layer alone, as its own search arranged it, which needn't be the lowest way. What is added can squeeze the spectators into the rest of a small cell, which can cost more than on a wide face at this coverage. Only a metal atom that is added, bare or in a complex, may bond to spectators, and not if one of its ligands is their like. Any other bond to one counts as another species, and so as another step. Whether such a layer would form, or last at a process's temperature, isn't tested here. Each reactant and product is at its lowest found, in a cell of its own with the whole layer.", "the_layer_alone_in_rev-vdW-DF2": {"copies_by_their_bonds": {"N to 3 Rh": 6, "N to 4 Rh": 2, "N to 2 Rh": 2}}, "search": "The learned potential PET-MAD began 18 scans and 40 guesses with the bonds half made, tried tops in 64 further arrangements of the spectators, and refined the lowest. DFT tried 3 of its lowest paths, and a lower one may exist. Moves between sites, of the spectators too, are taken to be faster than the step.", "known_errors": ["Against 15 barriers of small molecules on Ru, Rh, Ir and NiAl, derived from measurements (three are those of functionals that match molecular beams, one of them RPBE), the mean absolute error was 0.41 eV (46% of the mean size) in rev-vdW-DF2, 0.50 (55%) in r²SCAN+rVV10, 0.35 (39%) in optB88-vdW and 0.16 (18%) in RPBE. On average rev-vdW-DF2 put the 7 from the gas 0.56 eV (77%) too low, the 5 splittings on the surface 0.29 eV (31%) too low and the 3 recombinations 0.28 eV (22%) too high. In rev-vdW-DF2, 29 differences between them of over 0.2 eV (0.87 on average) were 58% off, and 86% had the right sign. So rev-vdW-DF2 missed our pass mark (0.2 eV and 25%, with differences under 50% off and 85% right in sign). RPBE met it. Trends between faces are barely tested. No measured case had a halogen, a precursor or a large ligand, or was on Mo or a silicide.", "That check is of clean faces. Among spectators only two values were checked, water's binding among O on Ru and CO's barrier to burning among O on Rh (with 0.44 of a layer, against the measured 0.5), and the mean absolute error was 0.18 eV (20% of the mean size) in rev-vdW-DF2, 0.33 (37%) in r²SCAN+rVV10, 0.18 (21%) in optB88-vdW and 0.27 (30%) in RPBE. These are too few for a pass.", "A lower arrangement may exist. A fragment that is no step's reactant has seldom had such a start.", "Of 161 random states and tops on covered faces, a search twice as long from another seed found one lower by over 0.1 eV for 29 (18%), by 1.12 eV at most, and only a higher one for 25. It found one for 1 of the 2 that had none.", "In 14 random cases with no spin in the narrower cells, VASP's r²SCAN+rVV10 gave the saddles' heights over their two ends within 0.008 eV of this program's on average (1.0% of their mean size), and 0.04 eV at worst."], "outcome": "The top is a saddle that was converged on DFT's forces, with a negative curvature along its mode. DFT relaxations from its two sides gave the structures before and after it. Those could stop at 0.05 eV/Å, so either may be a shelf and no true minimum.", "top_above_the_reactants_eV": {"covered": {"rev-vdW-DF2": 2.75, "r²SCAN+rVV10": 2.78, "optB88-vdW": 2.9, "RPBE": 3.35, "range": "0.60 eV, 20% of their mean size (0.15 eV without RPBE)"}, "clean": {"rev-vdW-DF2": 1.17, "r²SCAN+rVV10": 1.13, "optB88-vdW": 1.29, "RPBE": 1.7}}, "top_above_the_free_molecule_eV": {"covered": {"rev-vdW-DF2": 2.48, "r²SCAN+rVV10": 2.42, "optB88-vdW": 2.58, "RPBE": 3.47, "range": "1.05 eV, 38% of their mean size (0.16 eV without RPBE)", "signs": "agree"}, "clean": {"rev-vdW-DF2": 0.34, "r²SCAN+rVV10": 0.19, "optB88-vdW": 0.47, "RPBE": 1.23}}, "top_above_the_products_eV": {"covered": {"rev-vdW-DF2": 0.77, "r²SCAN+rVV10": 1.02, "optB88-vdW": 0.76, "RPBE": 0.73, "range": "0.29 eV, 35% of their mean size (0.26 eV without RPBE)"}, "clean": {"rev-vdW-DF2": 1.64, "r²SCAN+rVV10": 1.78, "optB88-vdW": 1.63, "RPBE": 1.68}}, "reaction_energy_eV": {"covered": {"rev-vdW-DF2": 1.98, "r²SCAN+rVV10": 1.76, "optB88-vdW": 2.14, "RPBE": 2.62, "range": "0.86 eV, 40% of their mean size (0.38 eV without RPBE)", "signs": "agree"}, "clean": {"rev-vdW-DF2": -0.47, "r²SCAN+rVV10": -0.65, "optB88-vdW": -0.34, "RPBE": 0.02}}, "rise_of_the_top_from_the_clean_face_eV": {"rev-vdW-DF2": 2.14, "r²SCAN+rVV10": 2.23, "optB88-vdW": 2.11, "RPBE": 2.24, "range": "0.13 eV, 6% of their mean size (0.12 eV without RPBE)", "signs": "agree"}, "rates": {"about": "By transition-state theory, at kT/h over the highest in free energy of the top and the two sides, with no tunnelling, diffusion or count of equivalent paths. Where two fragments meet, a constant is per site, and is to be multiplied by both coverages. The adsorbate's atoms vibrate harmonically on a rigid slab, with imaginary modes and those under 50 cm⁻¹ raised to that, which understates the entropy of what is loosely bound. They leave out the layer's own vibrations and the entropy of its arrangements.", "°C": [200, 300, 400], "forward": {"rev-vdW-DF2_zero_point_change_to_the_top_eV": -0.04, "rev-vdW-DF2_prefactor_over_the_top_at_300_°C_per_s": "2.0e+11", "log10_rate_constant_per_s": {"rev-vdW-DF2": [-17.5, -12.5, -9.0], "r²SCAN+rVV10": [-17.8, -12.7, -9.2], "optB88-vdW": [-19.1, -13.8, -10.1], "RPBE": [-23.9, -17.8, -13.5], "range": [6.4, 5.3, 4.5], "range_without_RPBE": [1.6, 1.3, 1.1]}}, "backward": {"rev-vdW-DF2_zero_point_change_to_the_top_eV": -0.03, "rev-vdW-DF2_prefactor_over_the_top_at_300_°C_per_s": "8.6e+12", "log10_rate_constant_per_s": {"rev-vdW-DF2": [5.0, 6.5, 7.5], "r²SCAN+rVV10": [2.4, 4.3, 5.6], "optB88-vdW": [5.1, 6.5, 7.5], "RPBE": [5.5, 6.8, 7.8], "range": [3.1, 2.5, 2.2], "range_without_RPBE": [2.7, 2.2, 1.9]}}, "from_the_gas": {"about": "Of an ideal gas that is trapped at every collision, and then either leaves or takes this step, on 15 sites a nm². It assumes a free way to where the path begins, which may be a ready hole in the layer, so the real chance may be orders of magnitude lower.", "collisions_per_site_and_s_at_10_Pa": [15000.0, 14000.0, 13000.0], "log10_chance_per_collision_if_the_way_in_is_free": {"rev-vdW-DF2": [-30.4, -25.7, -22.4], "r²SCAN+rVV10": [-29.8, -25.2, -22.0], "optB88-vdW": [-31.5, -26.6, -23.2], "RPBE": [-41.0, -34.5, -29.9], "range": [11.2, 9.3, 7.9], "range_without_RPBE": [1.7, 1.4, 1.2]}}}, "in_rev-vdW-DF2": {"apart": {"N2*": "N to 1 Rh", "N*": "N to 3 Rh"}, "along_the_path": {"before": {"eV_against_the_top_on_the_structures_mesh": -1.09, "parting_N1–N2_Å": 1.25, "bonded": "N to 2 Rh; N to 3 Rh"}, "top": {"eV_against_the_top_on_the_structures_mesh": 0.0, "parting_N1–N2_Å": 1.96, "bonded": "N to 2 Rh; N to 3 Rh"}, "after": {"eV_against_the_top_on_the_structures_mesh": -0.12, "parting_N1–N2_Å": 2.55, "bonded": "N to 2 Rh; N to 3 Rh"}}, "at_the_top": {"bonds_to_the_slab_Å": {"N1–Rh(s)": [1.85, 1.94], "N2–Rh(s)": [1.93, 1.95, 1.95]}, "bader_charge_e": -1.1, "bader_charges_e": {"N1": -0.51, "N2": -0.6}, "work_function_eV": {"the_layer_alone": 3.76, "with_it": 3.87}, "wavenumbers_cm-1": "258i 416 494 499 543 585", "to_the_nearest_spectators_Å": ["N1–N(l) 2.66", "N2–N(l) 2.86", "N1–N(l) 3.04"], "structure_Å": "N1 0.00 0.00 0.99; N2 0.97 1.14 -0.28; Rh(s) -1.67 -0.02 0.01; Rh(s) 0.59 -1.58 0.22; Rh(s) 1.74 0.02 -1.65; Rh(s) -0.39 1.76 -1.52; Rh(s) 2.19 2.58 -0.80; N(l) -1.67 1.89 0.14; N(l) 3.55 2.05 0.57; N(l) 2.17 -2.12 1.25"}}, "notes": ["In RPBE the reactant lies above the free molecule at this structure, so barriers and rates from that state mean little there."], "run_times": ["a search for a fragment's layers with the learned potential PET-MAD (120 atoms): 2,578 s on 16 vCPUs (AMD EPYC).", "anneals by molecular dynamics, and relaxations with a learned potential, and not DFT (92 atoms): 80 s on one shared H100.", "relaxations with a learned potential, and not DFT (92 atoms): 1 s on one shared H100.", "rev-vdW-DF2 relaxation of a slab in our DFT code, 5 runs (92 atoms): 77 to 215 s each on 16 vCPUs (AMD EPYC).", "rev-vdW-DF2 single point on a slab in our DFT code, with a search for lower electronic states, 3 runs (92 to 94 atoms): 44 to 657 s each on 16 vCPUs (AMD EPYC, Intel Xeon).", "a search for a fragment's poses with the learned potential PET-MAD (74 atoms): 114 s on 16 vCPUs (AMD EPYC).", "a search for a step's saddles with the learned potential PET-MAD, 2 runs (74 to 94 atoms): 372 to 1,541 s each on 16 vCPUs (AMD EPYC, Intel Xeon).", "a search for a fragment's poses among spectators with the learned potential PET-MAD (94 atoms): 272 s on 16 vCPUs (Intel Xeon).", "rev-vdW-DF2 search for a saddle and its ends in our DFT code, with the learned potential PET-MAD choosing the steps (94 atoms): 779 s on 16 vCPUs (AMD EPYC).", "r²SCAN+rVV10 single point on a slab in our DFT code, with a search for lower electronic states, 2 runs (92 to 94 atoms): 275 to 659 s each on 16 vCPUs (AMD EPYC, Intel Xeon).", "optB88-vdW single point on a slab in our DFT code, with a search for lower electronic states, 2 runs (92 to 94 atoms): 50 to 213 s each on 16 vCPUs (AMD EPYC).", "RPBE single point on a slab in our DFT code, with a search for lower electronic states, 2 runs (92 to 94 atoms): 48 to 82 s each on 16 vCPUs (AMD EPYC).", "rev-vdW-DF2 force constants of an adsorbate by finite differences in our DFT code (94 atoms): 266 s on 16 vCPUs (Intel Xeon)."]}